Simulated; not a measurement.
{"formula": "La2Ni4AlSi3", "space_group": "P-4m2", "property": "relaxed structure and formation energy", "method": {"name": "r²SCAN", "program": "dft", "known_error": "On alloys and other crystals with few anions or none in our tests, it missed measured formation enthalpies by 0.05 eV per atom and volumes by 1.5% on average. Its competing phases and elements may have used one too. Put on one zero, their energies agreed within 0.13 meV per atom in nine of ten, but about one magnetic run in fifty ended in another state."}, "notes": ["A learned potential took the relaxation's first steps, and DFT finished it. No distortion of lower symmetry was looked for, except any that an order of spins or orbitals brings, so the crystal may be unstable against one.", "The hull is built from a list of measured and predicted phases of these elements, in the same method. Most of those were relaxed by a learned potential and then loosely by DFT, which in a few left the potential's cell as it was.", "In our tests the cohesive energies of 22 transition metals missed by 0.4 eV per atom on average, and a compound carries its elements' errors in proportion.", "The states at the Fermi level are averaged over about 0.1 eV.", "A label such as Ni1 counts that element's sites, in the structure's order.", "The formation energy is relative to double hcp La, ferromagnetic fcc Ni, fcc Al and diamond Si.", "Our list of phases has no other structure of this formula, so none was compared."], "values": {"formation_energy_eV_per_atom": -0.737, "energy_above_hull_meV_per_atom": 15, "cohesive_energy_eV_per_atom": 5.14, "band_gap_eV": 0.0, "states_at_fermi_level_per_eV_per_atom": 0.68, "unenhanced_sommerfeld_coefficient_mJ_per_K2_per_mol_of_atoms": 1.6, "density_g_per_cm3": 6.33, "volume_Å3_per_atom": 16.38, "magnetic_order": "none", "dimensions_of_bonding": 3, "is_polar": false, "nearest_neighbours_Å": {"Ni–Si": 2.36, "Ni–Al": 2.42, "La–Ni": 3.12}, "neighbours": {"La": "8 Ni (4 at 3.12 and 4 at 3.17 Å), 6 Si (4 at 3.15 and 2 at 3.21 Å) and 2 Al at 3.21 Å [1 more Si at 3.59 Å]", "Ni1 and Ni2": "4 Si at 2.36 Å, 4 Ni at 2.89 Å and 4 La at 3.17 Å", "Ni3": "2 Al at 2.42 Å, 3 Si (2 at 2.42 and 1 at 2.43 Å) and 4 La at 3.12 Å", "Al": "4 Ni at 2.42 Å, 4 Si at 2.89 Å and 4 La at 3.21 Å", "Si1": "4 Ni at 2.42 Å, 4 Al at 2.89 Å and 4 La at 3.21 Å [distorted cuboctahedron]", "Si2": "5 Ni (4 at 2.36 and 1 at 2.43 Å) and 4 La at 3.15 Å [1 more La at 3.59 Å]"}, "shortest_distances_of_other_pairs_Å": {"Si–Si": 3.72}, "lowest_mixture_of_other_formulas": [{"formula": "LaNi2Si2", "space_group": "I4/mmm", "share_of_atoms": 0.5, "formation_energy_eV_per_atom": -0.778, "structure_is_from": "the Materials Project"}, {"formula": "LaNiSi", "space_group": "P2_13", "share_of_atoms": 0.3, "formation_energy_eV_per_atom": -0.76, "structure_is_from": "Alexandria"}, {"formula": "NiAl", "space_group": "Pm-3m", "share_of_atoms": 0.2, "formation_energy_eV_per_atom": -0.676, "structure_is_from": "the Materials Project"}], "energy_above_that_mixture_meV_per_atom": 15}, "structure": {"cell": {"a": 4.09, "c": 9.792}, "sites": [["La", "2g", 0, 0.5, 0.247], ["Ni", "1a", 0, 0, 0], ["Ni", "1b", 0.5, 0.5, 0], ["Ni", "2g", 0, 0.5, 0.6322], ["Al", "1c", 0.5, 0.5, 0.5], ["Si", "1d", 0, 0, 0.5], ["Si", "2g", 0, 0.5, 0.8803]], "relaxed_in": "r²SCAN", "before_relaxation": {"source": "a calculated one from the Alexandria database", "space_group": "P-4m2", "cell": {"a": 4.116, "c": 9.775}, "sites": [["La", "2g", 0, 0.5, 0.2459], ["Ni", "1a", 0, 0, 0], ["Ni", "1b", 0.5, 0.5, 0], ["Ni", "2g", 0, 0.5, 0.6332], ["Al", "1c", 0.5, 0.5, 0.5], ["Si", "1d", 0, 0, 0.5], ["Si", "2g", 0, 0.5, 0.8792]]}}, "notes_on_the_results": {"notes": ["The relaxed crystal is itself among the listed phases, one from Alexandria.", "No lower state came from starting with parallel or opposed spins. The first, coarse run had moments, which died in the relaxation."]}, "run_times": {"relaxation_and_ground_state": ["The learned potential PET-OMat, first guess at the structure, which DFT may not use (10 atoms): 12 s on 4 vCPUs (AMD EPYC).", "r²SCAN single point, 10 runs: from 13 s (10 atoms, 196 k-points, light settings) to 70 s (20 atoms, 98 k-points, spin-polarised, light settings) on 4 vCPUs (AMD EPYC), summing to 4.2 min.", "r²SCAN single point, 2 runs (20 atoms, spin-polarised, light settings): 34 s (108 k-points) and 37 s (128 k-points) on 16 vCPUs (AMD EPYC).", "r²SCAN relaxation, 3 runs (10 atoms, 4 steps): from 19 s (256 k-points, spin-polarised) to 21 s (576 k-points) on 16 vCPUs (AMD EPYC), summing to 61 s.", "r²SCAN single point with band energies (10 atoms, 256 k-points, bands at 148 k-points): 13 s on 16 vCPUs (AMD EPYC).", "Together these used 56 vCPU-minutes."]}}